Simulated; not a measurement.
{"formula": "La3AlCrS7", "space_group": "P2_1", "property": "spontaneous polarisation and its reversal", "method": {"name": "r²SCAN, by the Berry phase along a path from a relaxed non-polar structure, at 0 K", "program": "The DFT code, with our own scripts for that structure, the path, the branch and the barrier", "known_error": "The error of these figures isn't known, since our tests against measurement counted no such run."}, "notes": ["Of six far references that were found, DFT was given only the two that a learned potential, PET-OMat, chose after relaxing each itself. No value here is the potential's.", "References were sought only in the crystal's primitive cell. An antipolar order that needs a larger cell wasn't tried, and could lie far lower, even below the crystal.", "The search can miss a real ferroelectric, as in our tests it did NaNO₂, which reverses by turning its groups.", "The remaining notes are on the crystal's structure and ground state.", "r²SCAN can choose the wrong magnetic order, or give one to a crystal that really has none."], "caution": "Some of these results are doubtful; see the notes after them.", "values": {"spontaneous_polarisation_μC_per_cm2": null, "switching_barrier_upper_bound_meV_per_atom": null, "polar_well_depth_upper_bound_meV_per_atom": null, "ideal_switching_field_upper_bound_MV_per_cm": null}, "structure": {"cell": {"a": 10.283, "b": 6.082, "c": 17.649, "beta": 90.1}, "sites": [["La", "2a", 0.0046, 0, 0.131], ["La", "2a", 0.0548, 0.4975, 0.3178], ["La", "2a", 0.2017, 0.4884, 0.5634], ["La", "2a", 0.3012, 0.9906, 0.9368], ["La", "2a", 0.4429, 0.9922, 0.1811], ["La", "2a", 0.4902, 0.4922, 0.3674], ["Al", "2a", 0.2483, 0.9126, 0.4178], ["Al", "2a", 0.2502, 0.4144, 0.0836], ["Cr", "2a", 0.2493, 0.2779, 0.7512], ["Cr", "2a", 0.2503, 0.7775, 0.7497], ["S", "2a", 0.0598, 0.4958, 0.7077], ["S", "2a", 0.0611, 0.7654, 0.4606], ["S", "2a", 0.0922, 0.9951, 0.8248], ["S", "2a", 0.0972, 0.2673, 0.0074], ["S", "2a", 0.218, 0.2694, 0.1996], ["S", "2a", 0.2233, 0.0322, 0.6392], ["S", "2a", 0.2473, 0.2773, 0.4169], ["S", "2a", 0.2471, 0.7785, 0.0834], ["S", "2a", 0.2801, 0.5316, 0.8617], ["S", "2a", 0.2818, 0.7684, 0.3022], ["S", "2a", 0.4057, 0.7684, 0.4911], ["S", "2a", 0.4098, 0.5579, 0.6786], ["S", "2a", 0.4379, 0.0584, 0.7941], ["S", "2a", 0.4391, 0.2697, 0.0425]], "relaxed_in": "r²SCAN", "starting_structure": "a calculated one from the Materials Project"}, "ground_state": {"method": "r²SCAN", "program": "dft", "energy_above_hull_meV_per_atom": 0, "magnetic_order": "ferrimagnetic", "kind_of_order_is_decided_in_this_method": false}, "notes_on_the_results": {"notes": ["Those differ slightly, which adds to the error of any difference between the runs, and can by itself fail a check.", "This run failed a check, so its figures are only in these notes, as calculated, and aren't given as values. The route that was found is so long and so high that it says little of the crystal's own polarisation.", "The polarisation came out as 20.1 μC/cm², along −b. The polarisation is the change from the reference, a non-polar structure halfway to the reversed crystal, on the one branch that the Berry phase follows over 11 points of a path from there to the crystal, which are interpolated and not relaxed. It is the charge that this route carries, and one that moves other atoms, or turns whole molecules, can give another size or the opposite sign.", "Relaxed with its symmetry held, the reference has space group P-1, and came out 179 meV per atom above the crystal.", "With its own axes and origin, it has a = 6.385 Å, b = 9.936 Å, c = 9.944 Å, alpha = 61.67°, beta = 85.17° and gamma = 89.6°, with La at 2i (0.1789, 0.7992, 0.7931), La at 2i (0.2773, 0.3981, 0.8027), La at 2i (0.2875, 0.8118, 0.3718), Al at 2i (0.2551, 0.2092, 0.4481), Cr at 1a (0, 0, 0), Cr at 1d (0.5, 0, 0), S at 1b (0, 0, 0.5), S at 1c (0, 0.5, 0), S at 1f (0.5, 0, 0.5), S at 1h (0.5, 0.5, 0.5), S at 2i (0.0156, 0.6273, 0.6184), S at 2i (0.2356, 0.1146, 0.0981), S at 2i (0.2488, 0.1425, 0.7107), S at 2i (0.2508, 0.7852, 0.0933) and S at 2i (0.4659, 0.3578, 0.2312).", "From the reference to the crystal, the crystal's sites move along the polarisation by La1 +0.15, La2 +0.16, La3 +0.22, La4 +0.20, La5 +0.19, La6 +0.19, Al1 +0.68, Al2 +0.67, Cr1 −0.02, Cr2 −0.02, S1 +0.17, S2 0.00, S3 +0.18, S4 +0.04, S5 +0.13, S6 −0.05, S7 −0.08, S8 −0.08, S9 −0.05, S10 +0.14, S11 +0.03, S12 −0.21, S13 −0.21 and S14 −0.02 Å, measured from the mean of the S atoms. The largest shift in any direction is 1.59 Å, of Al.", "Barrier to reversal: at most 194 meV per atom, at 55% of the way from the crystal to the reference. The points between the two are interpolated and not relaxed, so the hump may be far smaller or absent on a better path, and another route could be easier. Without the hump, the barrier would be the reference's own height.", "Ideal switching field: at most 185 MV/cm, from the path's steepest slope of the energy against the polarisation, with the whole crystal turning over at once. Real crystals switch at far lower fields, by moving the walls between domains, if they don't break down first.", "The path has a gap at every point that was calculated, and the reference's is 1.17 eV.", "Another reference, in space group P-1, lies 68.5 meV per atom above the crystal. It gives no firm polarisation, since a point on the way to it came out with no gap, or one under 0.15 eV, which in a magnet may be a failing of the calculation. Followed across the little gap that is left, its path gives a polarisation of 20.1 μC/cm² along −b and a barrier of at most 293 meV per atom, which are too unsure to be given as values.", "The lowest reference did relax, but we give no depth for the polar well where a calculation on its route failed or is in doubt.", "The search found only far references, which take a large shear, or a shift of over 1.2 Å for some atom or 0.56 Å as a root mean square. A real crystal may well not switch by so long a route.", "The remaining notes are on the crystal's structure and ground state.", "The crystal's relaxation began in space group P6_3 with 24 atoms in the primitive cell, and didn't keep that symmetry.", "The magnetic order is undecided, since the states that were compared may fill their orbitals differently. Its opposed Cr moments are equal, as in an antiferromagnet, and it counts as ferrimagnetic only because no symmetry relates their sites.", "Against the structure on which the magnetic orders were first compared, the lowest one's relaxation shifts atoms by up to 0.22 Å.", "Without a U, the gap in r²SCAN of a compound with moments on an open d shell can be several times too narrow."]}, "run_times": {"this_property": ["The learned potential PET-OMat, screening of polarisation-switching paths (48 atoms, 6 paths): 85 s on 4 vCPUs (AMD EPYC).", "r²SCAN relaxation, 4 runs (48 atoms, spin-polarised): from 42 s (20 k-points, 2 steps) to 3.5 min (20 k-points, 18 steps) on 16 vCPUs (AMD EPYC), summing to 7.2 min.", "r²SCAN single point (48 atoms, 32 k-points, spin-polarised): 95 s on 16 vCPUs (Intel Xeon).", "r²SCAN single point with band energies, 4 runs (48 atoms, spin-polarised): from 2.5 min (32 k-points, bands at 76 k-points) to 5.6 min (36 k-points, bands at 45 k-points) on 16 vCPUs, summing to 15 min.", "r²SCAN single point with Berry-phase polarisation, 20 runs (48 atoms, 24 k-points, spin-polarised): 61 s to 3.3 min each on 16 vCPUs, summing to 39 min.", "r²SCAN single point with Berry-phase polarisation (48 atoms, 24 k-points, spin-polarised): 12 min on 16 vCPUs (Intel Xeon).", "Together these used 20 vCPU-hours."]}}